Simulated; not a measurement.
{"formula": "BaSrZn2O2Se2", "space_group": "P3m1", "property": "point defect", "of": {"defect": "N on Se's site", "site": ["Se", "1b", "1/3", "2/3", 0.2145]}, "method": {"name": "HSE06 supercell at one k-point, with the atoms held where r²SCAN left them after a search in PBEsol, and corrected for its size", "program": "VASP 6.6.1, with our DFT code for the band gap and the permittivities, and pydefect 0.10.1 for the correction"}, "notes": ["The remaining notes are on the crystal's structure and ground state.", "The gap in r²SCAN is typically 20 to 30% too narrow, by our tests."], "caution": "Some of these results are doubtful; see the notes after them.", "structure": {"cell": {"a": 4.091, "c": 12.048}, "sites": [["Ba", "1a", 0, 0, 0], ["Sr", "1b", "1/3", "2/3", 0.4996], ["Zn", "1c", "2/3", "1/3", 0.2891], ["Zn", "1c", "2/3", "1/3", 0.7716], ["O", "1c", "2/3", "1/3", 0.4456], ["O", "1c", "2/3", "1/3", 0.9285], ["Se", "1a", 0, 0, 0.6974], ["Se", "1b", "1/3", "2/3", 0.2145]], "relaxed_in": "r²SCAN", "starting_structure": "a calculated one from the Open Quantum Materials Database"}, "values": {"stable_charges": null, "transition_levels": null}, "ground_state": {"method": "r²SCAN", "program": "our DFT code", "energy_above_hull_meV_per_atom": 24, "magnetic_order": "none"}, "notes_on_the_results": {"notes": ["Charges from +1 to −1 were calculated, in a supercell of 56 atoms whose images lie 10.8 Å apart. There, at one mean-value k-point, away from Γ, VASP relaxed ten defect structures with PBEsol, and then, with r²SCAN, the best at each charge that the defect held. A relaxation stops, often at its first step in the second functional, once it is predicted to gain under 4 meV more in the first or 8 meV in the second, and that gain is counted. One that runs out of steps may have up to 50 meV left. The size correction (after Kumagai and Oba) uses a static permittivity of 9.0 to 11.9 by axis. Of two sites it is on the one that is lowest at a charge of −1, by 0.02 eV in PBEsol. Its other charges were started only there, and on another site its levels may differ.", "VASP then ran HSE06 on three of the defect's structures and on the perfect cell, with the atoms held. Those are the states that were stable in r²SCAN or might become so, and the hybrid hasn't tested any other charge. The valence-band top is the perfect cell's highest level, moved by r²SCAN's step from its k-point to the true top, and the gap of 3.1 eV is HSE06's by our DFT code.", "Its levels in HSE06 aren't settled, since not every run finished soundly.", "Counting from the valence-band top, the study from r²SCAN's energies, in the same gap, has (0/−1) at 1.06 eV.", "These further numbers aren't settled. By HSE06's own states, at 0 and −1, (0/−1) lies 1.08 eV above the valence-band top."], "on_the_method": {"known_error": "Only two deep acceptors' levels were checked, which were 0.06 and 0.13 eV deeper than measured."}}, "run_times": {"this_property": ["Our DFT code, r²SCAN single point (8 atoms, 72 k-points): 9 s on 4 vCPUs (AMD EPYC).", "Our DFT code, HSE06 single point (8 atoms, 72 k-points): 26 s on 16 vCPUs (AMD EPYC).", "Our DFT code, r²SCAN single point with band energies (8 atoms, 144 k-points, bands at 4 k-points): 9 s on 4 vCPUs (AMD EPYC).", "Our DFT code, r²SCAN DFPT Γ-point phonons, permittivity and Born charges with their ground state (8 atoms, 144 k-points, further k-points of its own for the field's response): 45 s on 16 vCPUs (AMD EPYC).", "pydefect, finite-size charge corrections, 10 runs: 2 to 4 s each on 4 vCPUs (AMD EPYC), summing to 29 s.", "Its runs, timed or not, include those on the perfect crystal, and the semilocal search for the defect's structures."]}}